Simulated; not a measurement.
{"formula": "Y5Pt2Au", "space_group": "I4/mcm", "property": "plasma frequency and Fermi velocity", "method": {"name": "r²SCAN", "program": "The DFT code and BoltzTraP2 26.3.1", "known_error": "In our tests on 28 metals, its plasma frequencies missed the measured ones by 13% in the median and were mostly too high, most of all in the magnets Fe and FeSn, at 1.7 and 2.6 times the measured."}, "notes": ["BoltzTraP2 interpolated the bands from 338 irreducible k-points. The sums over the Fermi surface are at 300 K, without spin–orbit coupling. The plasma frequency is Drude's, unscreened. All electrons are taken to have one mean free path λ, which isn't calculated. Correlations that make electrons heavier are left out.", "These are the figures of the magnetic order that is given, and can change much with that order."], "caution": "The crystal's structure or ground state is in some doubt; see the notes after the results.", "values": {"plasma_frequency_eV": 2.24, "rms_fermi_velocity_1e5_m_per_s": 2.39, "resistivity_times_mean_free_path_1e-16_ohm_m2": 25.6, "lowest_plasma_frequency_eV": 2.15, "highest_plasma_frequency_eV": 2.4, "resistivity_times_mean_free_path_along_best_axis_1e-16_ohm_m2": 22.8, "resistivity_times_mean_free_path_along_worst_axis_1e-16_ohm_m2": 27.3, "spin_polarisation_of_current_percent": -1}, "structure": {"cell": {"a": 7.766, "c": 13.163}, "sites": [["Y", "4c", 0, 0, 0], ["Y", "16l", 0.1616, 0.6616, 0.1412], ["Pt", "8h", 0.3638, 0.8638, 0], ["Au", "4a", 0, 0, 0.25]], "relaxed_in": "r²SCAN", "starting_structure": "a calculated one from the Alexandria database"}, "ground_state": {"method": "r²SCAN", "program": "dft", "energy_above_hull_meV_per_atom": 25, "magnetic_order": "ferromagnetic", "kind_of_order_is_decided_in_this_method": false}, "notes_on_the_results": {"notes": ["The plasma frequency is 2.15 eV in the ab plane and 2.40 along c, with a root mean square of 2.24.", "The resistivity times λ is 27.3 × 10⁻¹⁶ Ω m² in the ab plane and 22.8 along c, with a harmonic mean of 25.6.", "The mean plasma frequency is 1.57 eV for the majority spin and 1.59 eV for the minority spin, which add in squares. In these sums the two spins have 0.38 and 0.46 states per eV and atom, with root-mean-square velocities of 2.50 and 2.29 × 10⁵ m/s. With one relaxation time, the current's spin polarisation is 1%, in favour of the minority spin.", "The remaining notes are on the crystal's structure and ground state.", "The magnetic order is undecided, since a rougher run with opposed spins, which are slight within the atomic spheres, ended near or below parallel spins and wasn't followed up. DFT often gives a metal weak moments that the real one lacks, so this one's may not be real."]}, "run_times": {"this_property": ["r²SCAN single point with band energies, 7 runs (16 atoms, 245 k-points, spin-polarised): from 45 s (bands at 27 k-points) to 76 s (bands at 320 k-points) on 16 vCPUs, summing to 7.6 min.", "BoltzTraP2, band interpolation and Boltzmann transport, 4 runs (16 atoms): from 5 s (20 bands, 148 irreducible k-points) to 8 s (21 bands, 338 irreducible k-points) on 4 vCPUs (AMD EPYC), summing to 25 s.", "Together these used 2.0 vCPU-hours."]}}